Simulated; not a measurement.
{"formula": "CsTlBeBr4", "space_group": "P2_1/m", "property": "relaxed structure and formation energy", "method": {"name": "r²SCAN+rVV10", "program": "our DFT code"}, "notes": ["The values with spin–orbit coupling rest on a further run, with no atom moved. All the others leave it out. In our tests on six compounds, our DFT code and VASP differed by 0.01 eV per atom on average in the coupling's effect on the formation energy.", "The hull is built from a list of measured and predicted phases of these elements, in the same method. Most of those were relaxed by a learned potential and then loosely by DFT, which in a few left the potential's cell as it was.", "Without spin–orbit coupling, which lowers free atoms of Tl, Pb, Bi and Po, the cohesive energy is too high.", "A label such as Br1 counts that element's sites, in the structure's order.", "The formation energy is relative to bcc Cs, hcp Tl, hcp Be and solid Br₂.", "Our list of phases has no other structure of this formula, so none was compared.", "Without spin–orbit coupling, the gap in r²SCAN+rVV10 of a halide of Tl or Pb is typically about 10% too narrow.", "With spin–orbit coupling a gap in r²SCAN+rVV10 is usually too narrow, so it needn't be nearer the real one than the gap without."], "structure": {"cell": {"a": 6.611, "b": 7.237, "c": 9.776, "beta": 107.06}, "sites": [["Cs", "2e", 0.2505, 0.25, 0.3932], ["Tl", "2e", 0.6704, 0.25, 0.9728], ["Be", "2e", 0.1241, 0.25, 0.7803], ["Br", "2e", 0.1802, 0.25, 0.0159], ["Br", "2e", 0.7864, 0.25, 0.6674], ["Br", "4f", 0.2726, 0.0028, 0.7249]], "relaxed_in": "r²SCAN+rVV10", "before_relaxation": {"source": "a calculated one from the Alexandria database", "space_group": "P2_1/m", "cell": {"a": 6.922, "b": 7.525, "c": 10.111, "beta": 108.95}, "sites": [["Cs", "2e", 0.2304, 0.25, 0.3992], ["Tl", "2e", 0.6682, 0.25, 0.969], ["Be", "2e", 0.1152, 0.25, 0.789], ["Br", "2e", 0.1759, 0.25, 0.018], ["Br", "2e", 0.7845, 0.25, 0.6737], ["Br", "4f", 0.2576, 0.0118, 0.734]]}}, "values": {"formation_energy_eV_per_atom": -1.418, "energy_above_hull_meV_per_atom": 0, "cohesive_energy_eV_per_atom": 3.27, "band_gap_eV": 3.98, "gap_is_direct": false, "least_direct_gap_eV": 4.02, "density_g_per_cm3": 4.95, "volume_Å3_per_atom": 31.94, "magnetic_order": "none", "formation_energy_with_spin_orbit_eV_per_atom": -1.389, "band_gap_with_spin_orbit_eV": 3.6, "least_direct_gap_with_spin_orbit_eV": 3.63, "dimensions_of_bonding": 3, "is_polar": false, "nearest_neighbours_Å": {"Be–Br": 2.18, "Tl–Br": 3.27, "Cs–Br": 3.58}, "neighbours": {"Cs": "10 Br at 3.58 to 4.09 Å and 1 Be at 4.11 Å [1 more Br at 4.63 Å]", "Tl": "9 Br at 3.27 to 3.74 Å and 1 Be at 3.55 Å", "Be": "4 Br (3 at 2.18 and 1 at 2.22 Å) [BeBr₄ tetrahedron]", "Br1": "1 Be at 2.22 Å, 4 Tl (1 at 3.27, 1 at 3.39 and 2 at 3.74 Å) and 1 Cs at 3.58 Å", "Br2": "1 Be at 2.18 Å, 1 Tl at 3.29 Å and 3 Cs (2 at 3.66 and 1 at 3.76 Å)", "Br3": "1 Be at 2.18 Å, 2 Tl at 3.40 and 3.50 Å and 3 Cs (1 at 3.67, 1 at 3.78 and 1 at 4.09 Å)"}, "lowest_mixture_of_other_formulas": [{"formula": "Cs2BeBr4", "space_group": "Pnma", "share_of_atoms": 0.5, "formation_energy_eV_per_atom": -1.754, "structure_is_by_analogy": true}, {"formula": "Tl2BeBr4", "space_group": "P2_1/m", "share_of_atoms": 0.5, "formation_energy_eV_per_atom": -1.071, "structure_is_by_analogy": true}], "energy_above_that_mixture_meV_per_atom": -5}, "notes_on_the_results": {"notes": ["DFT reaches this structure both by itself and after a learned potential has taken the relaxation's first steps. No distortion of lower symmetry was looked for, except any that an order of spins or orbitals brings, so the crystal may be unstable against one.", "Through its 9 Br, Tl shares faces with 2 Tl and 1 Be, edges with 2 Tl and 3 Be, and corners with 4 Tl. Through its 4 Br, Be shares a face with 1 Tl, and edges with 3 Tl. That count leaves out Cs.", "No moments survive from a start with parallel spins.", "The band gap is indirect, from the zone-boundary point k = (0.5, 0, −0.5) to a point near k = (0.5, 0.36, −0.49). The least direct gap lies at a point near k = (0.5, 0.31, −0.5). Here k is in the reciprocal axes of the conventional cell."], "on_the_method": {"known_error": "On compounds with a large volume per atom in our tests, it missed measured formation enthalpies by 0.06 eV per atom and volumes by 1.7% on average. Its competing phases and elements may have used any of our builds. Put on one zero, their energies agreed within 0.13 meV per atom in nine of ten, but about one magnetic run in fifty ended in another state."}}, "run_times": {"relaxation_and_ground_state": ["The learned potential PET-MAD, first guess at the structure, which DFT may not use (14 atoms): 10 s on 4 vCPUs (AMD EPYC).", "Our DFT code, r²SCAN+rVV10 single point, 2 runs (14 atoms): 15 s (18 k-points) and 30 s (24 k-points, spin-polarised) on 4 vCPUs (Intel Xeon).", "Our DFT code, r²SCAN+rVV10 single point (14 atoms, 24 k-points, spin-polarised): 5 s on 16 vCPUs (AMD EPYC).", "Our DFT code, r²SCAN+rVV10 relaxation, 4 runs (14 atoms): from 7 s (24 k-points, 6 steps) to 8 s (90 k-points, 2 steps) on 16 vCPUs, summing to 30 s.", "Our DFT code, r²SCAN+rVV10 single point with band energies, 3 runs (14 atoms, 24 k-points): from 7 s (bands at 80 k-points) to 8 s (bands at 44 k-points) on 16 vCPUs (AMD EPYC), summing to 22 s.", "Our DFT code, r²SCAN+rVV10+SOC single point with band energies, 2 runs (14 atoms, 18 k-points): 7 s (with a search for the band edges over many further k-points) and 10 s (bands at 15 k-points) on 16 vCPUs (AMD EPYC).", "Together these used 23 vCPU-minutes."]}}